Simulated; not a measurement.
{"formula": "Cu2WSe4", "space_group": "I-42m", "property": "Bader charges", "method": {"name": "r²SCAN+rVV10, with Bader's analysis of the density", "program": "our DFT code", "known_error": "In our tests on over 100 crystals, our DFT code's and VASP's mean charges of an element differed by 0.01 e in the median, and by about 0.3 e at most, in perchlorates, where our DFT code's match a calculation with all the electrons."}, "notes": ["A Bader charge is not an oxidation state: in a salt it's usually smaller, and in an alloy it also counts how the atoms share the space.", "Our own script averages the atoms' charges, and gives any maximum of the density on a bond between two like atoms of a non-metal or metalloid to those atoms.", "The values leave out spin–orbit coupling.", "The remaining notes are on the crystal's structure and ground state.", "r²SCAN+rVV10 puts Cu's and Ag's filled d levels too high, so such a compound's gap is typically 0.6 to 1.1 eV too narrow, and can close."], "structure": {"cell": {"a": 5.517, "c": 10.797}, "sites": [["Cu", "4c", 0, 0.5, 0], ["W", "2a", 0, 0, 0], ["Se", "8i", 0.2433, 0.2433, 0.1305]], "relaxed_in": "r²SCAN+rVV10", "starting_structure": "a calculated one from the Materials Project"}, "values": {"mean_charges_e": {"Cu": 0.38, "W": 1.34, "Se": -0.52}, "mean_basin_volumes_Å3": {"Cu": 14.1, "W": 15.8, "Se": 30.1}}, "ground_state": {"method": "r²SCAN+rVV10", "program": "our DFT code", "energy_above_hull_meV_per_atom": 6, "magnetic_order": "none"}, "run_times": {"this_property": ["Our DFT code, r²SCAN+rVV10 single point with Bader charges (7 atoms, 245 k-points): 26 s on 4 vCPUs (AMD EPYC)."]}}